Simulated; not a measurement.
{"formula": "Y3NbPd12", "space_group": "P4/mmm", "property": "optical response and colour of a metal", "method": {"name": "r²SCAN", "program": "dft", "known_error": "In our tests on 21 metals, its reflectance near 633 nm missed the measured one by 4 percentage points in the median, but by 19 to 28 in copper, TiN and AuAl₂, and in an earlier test by 38 in VN."}, "notes": ["The spectrum is that of independent particles, without local fields or spin–orbit coupling. The free electrons' damping isn't calculated, but taken as 0.1 eV. The transitions between bands are smeared by 0.1 eV, and their lifetimes, which would smooth peaks and dips, are left out.", "A reflectance is a flat surface's at normal incidence, and the colour is that of its mirror reflection in daylight. They and ε are means over polarisations. The film is free-standing and has that mean ε, and the sunlight is AM1.5G. The sphere is far smaller than the wavelength, and a value for a range is a mean over photon energy. The dip is the lowest clear local minimum from 390 to 750 nm, and its place is only rough.", "The lowest plasmon is taken as the first energy at which ε₁ rises through zero with an ε₂ under 2, or under 5 if that zero is sharp. The strongest peak of energy loss can lie far higher. Over 8 eV ε₁ often grazes zero, so the plasmon can be many eV wide, and another zero could have counted. Its energy hasn't been tested against measurement."], "values": {"unscreened_plasma_energy_of_free_electrons_eV": 3.32, "least_unscreened_plasma_energy_over_polarisations_eV": 3.07, "polarisation_of_plasmon_and_onset": "across c", "lowest_plasmon_eV": 9.48, "interband_onset_eV": null, "reflectance_percent": {"450 nm": 54, "550 nm": 50, "633 nm": 55, "650 nm": 56}, "permittivity_at_633_nm": {"ε1": 7.1, "ε2": 27}, "dip_in_reflectance": {"wavelength_nm": 550, "reflectance_percent": 50}, "interband_ε2": {"0.5 eV": 18, "0.75 eV": 14, "1 eV": 16, "1.25 eV": 17, "1.5 eV": 24, "2 eV": 26, "3 eV": 27, "5 eV": 9.3}, "colour_CIELAB": {"L*": 77, "a*": 4, "b*": -3, "C*": 5}, "sunlight_absorbed_by_an_opaque_piece_percent": 47, "daylight_through_a_10_nm_film_percent": 19, "width_of_hyperbolic_range_eV": 0.0, "absorption_of_a_small_sphere_in_water_um2_per_um3": {"400 to 700 nm": 8.8, "700 to 1350 nm": 3.1}, "mean_interband_ε2_from_800_to_2500_nm": 18}, "structure": {"cell": {"a": 4.048, "c": 16.255}, "sites": [["Y", "1a", 0, 0, 0], ["Y", "2g", 0, 0, 0.2514], ["Nb", "1b", 0, 0, 0.5], ["Pd", "1c", 0.5, 0.5, 0], ["Pd", "1d", 0.5, 0.5, 0.5], ["Pd", "2h", 0.5, 0.5, 0.2576], ["Pd", "4i", 0, 0.5, 0.128], ["Pd", "4i", 0, 0.5, 0.386]], "relaxed_in": "r²SCAN", "starting_structure": "a calculated one from the Alexandria database"}, "ground_state": {"method": "r²SCAN", "program": "dft", "energy_above_hull_meV_per_atom": 0, "magnetic_order": "none"}, "notes_on_the_results": {"notes": ["The free electrons' plasma energy is 3.32 eV (3.4 across c and 3.1 along c). The plasmon is given for light polarised across c, where the crystal conducts best. That polarisation's ε₁ first rises through zero at 0.59 eV, but with an ε₂ of 25 that is too damped to count as a plasmon. The lowest zero that is sharp, or has little loss, is the plasmon at 9.48 eV.", "Up to 8 eV, the mean ε₂ of the transitions between bands has local peaks of 31 at 1.8 eV and 28 at 2.9 eV. For light polarised across c, the ε₂ of the transitions between bands is already over 1 at 0.3 eV, the lowest energy that is looked at, so no onset is given. A clear window, in which it stays under 1 just above the plasmon, is looked for only where the plasmon lies under 5 eV.", "At 633 nm, depending on the polarisation, it reflects 57% across c and 52% along c, a contrast of 5 points.", "The absorption of a small sphere of it in water has no strong, clear peak between 0.5 and 5 eV, but rises to 58 μm² per μm³ by 5 eV. The sphere's plasmon needs ε₁ near −3.5 and a small ε₂.", "From 0.60 eV to 0.66 eV, ε₁ is negative for one polarisation and positive for another, and that is the widest of several such stretches. But to count as hyperbolic it has to be larger in size than ε₂ in both, and no such range is 0.05 eV wide. Within that stretch it comes nearest at 0.65 eV, where ε is 1.8 + 23i across c and −2.0 + 13i along c."]}, "run_times": {"this_property": ["r²SCAN single point with independent-particle optics (16 atoms, 256 k-points, 128-point k-mesh for the optics, 292 bands, k·p interpolation between the k-points): 8.6 min on 4 vCPUs (Intel Xeon)."]}}